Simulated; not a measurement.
{"conductor": "Rh (fcc)", "space_group": "Fm-3m (225)", "shape": "a free-standing (100) film", "atoms_in_the_bare_cut's_repeat": "Rh9", "nominal_thickness_nm_at_r²SCAN's_lattice": 1.71, "series": ["The (100) films of Rh (fcc)", "Conductors' bare films of about 1.8 nm in thickness"], "about": "The ballistic conductance counts the channels that are open along the current, with the atoms at rest. It's the most that this perfect periodic structure could pass, with ideal contacts, and isn't a resistivity: a real line conducts far less once it's longer than a mean free path, and roughness can scatter its surface's states most.", "method": "Plane-wave PAW DFT in VASP, in r²SCAN, PBEsol, RPBE and PBEsol+SOC, at 450 eV, with the datasets Rh_pv, about 15 Å of vacuum and no dipole correction. The structure is r²SCAN's, and in PBEsol and RPBE it's scaled evenly to that method's own bulk volume, without being relaxed again. PBEsol+SOC adds spin–orbit coupling to PBEsol's converged potential, without further self-consistency. The self-consistent run, which gives the work function, has a Gaussian smearing of 0.06 eV, and k-points that span 60 Å or more. In its fixed potential we took the bands and their slopes at 1377 k-points in r²SCAN, on a mesh that is 3 times as fine near the Fermi level. Our own script then continued each level linearly across its cell of that mesh, found the chemical potential at 300 K, and averaged the number of open channels over the electrons' energies. The bulk's values are calculated likewise, along the same direction. The nominal thickness is that of a layer that holds the conductor's atoms at the bulk's mean volume for an atom. The excess energy is at 0 K, over as much of the bulk crystal as its atoms make. 1 fΩ m² is 10⁻¹⁵ Ω m², and one quantum is 77.5 µS.", "structure_found_by": "It's a flat cut through the crystal. It keeps r²SCAN's bulk lattice along its plane, in the shortest repeat. PBEsol relaxed all its atoms, both as cut and from a shaken start with no symmetry. The shaken one ended no lower, to within 5 meV, so r²SCAN then relaxed the other. Longer repeats and other packings weren't searched, so it needn't be the lowest form, and a real film might reconstruct or break up. r²SCAN's relaxation has 0.1 eV of smearing, and k-points that span 40 Å or more. With those it also tried a start with parallel moments and one with mixed signs. No moment of 0.1 μB stayed that lowers the cell by 3 meV, so the final runs start with no spin.", "tests": "Our sums gave free electrons' exact conductance within 1% in one, two and three dimensions, but they can miscount at a node or a small gap, usually upwards, unless the mesh there is very fine. Several metals' bulk conductances are within about 1% of those that a second code, our DFT code, gave by another method, and CoSi's and CuAl2's within 3%. A finer mesh moved most tested bulks' by at most about 1%. In seven films, of Cu, Ru, Mo, NiAl, MoP, CoSi and NbAs, a cutoff of 600 eV, 5 Å more vacuum, denser k-points or a finer mesh for the bands moved r²SCAN's conductance by at most 1.1%, its excess energy by 0.4% and its work function by 0.03 eV (0.7%). ", "lab_check": "The conductance hasn't been checked against measurements. The work functions missed our check, on 24 clean faces of ten elements, in films of 1.5 nm or more, against Derry, Kern and Worth's recommended values (as arXiv:1902.07811 quotes them). On average r²SCAN's were 0.28 eV (5.9%) off, PBEsol's 0.20 eV (4.2%) and RPBE's 0.41 eV (8.7%), mostly too low, where our mark was 5%. Their changes between faces were 38 to 43% off, against a mark of 35%, though about 89% had the right sign.", "results": {"r²SCAN": {"ballistic_conductance_along": {"[011]": {"in_quanta_of_2e2_over_h_per_nm_of_width": 37.7, "per_area_of_the_cross_section_per_fOhm_m2": 1.7, "the_bulk's_per_fOhm_m2": 2.31, "over_the_bulk's": 0.737, "quanta_with_the_chemical_potential_shifted_by_eV": {"-0.2": 40.5, "-0.1": 37.3, "+0.1": 40.9, "+0.2": 40.2}, "conductivity_over_the_bulk's_if_all_states_had_one_lifetime": 0.582}, "[001]": {"in_quanta_of_2e2_over_h_per_nm_of_width": 39.9, "per_area_of_the_cross_section_per_fOhm_m2": 1.8, "the_bulk's_per_fOhm_m2": 2.38, "over_the_bulk's": 0.759, "quanta_with_the_chemical_potential_shifted_by_eV": {"-0.2": 42.9, "-0.1": 39.5, "+0.1": 43.4, "+0.2": 42.7}, "conductivity_over_the_bulk's_if_all_states_had_one_lifetime": 0.582}}, "density_of_states_at_the_chemical_potential_per_eV_and_atom_of_the_conductor": 1.27, "the_bulk's_density_of_states": 1.23, "work_function_eV": 5.07, "excess_energy_eV_per_atom": 0.261, "excess_energy_per_nominal_surface_J_m2": 2.6}, "PBEsol": {"lengths_scaled_by": 0.9935, "ballistic_conductance_along": {"[011]": {"in_quanta_of_2e2_over_h_per_nm_of_width": 38.4, "per_area_of_the_cross_section_per_fOhm_m2": 1.75, "the_bulk's_per_fOhm_m2": 2.33, "over_the_bulk's": 0.752, "quanta_with_the_chemical_potential_shifted_by_eV": {"-0.2": 40.1, "-0.1": 37.3, "+0.1": 42.1, "+0.2": 40.7}, "conductivity_over_the_bulk's_if_all_states_had_one_lifetime": 0.59}, "[001]": {"in_quanta_of_2e2_over_h_per_nm_of_width": 40.5, "per_area_of_the_cross_section_per_fOhm_m2": 1.85, "the_bulk's_per_fOhm_m2": 2.39, "over_the_bulk's": 0.771, "quanta_with_the_chemical_potential_shifted_by_eV": {"-0.2": 42.3, "-0.1": 39.3, "+0.1": 44.6, "+0.2": 43.4}, "conductivity_over_the_bulk's_if_all_states_had_one_lifetime": 0.59}}, "density_of_states_at_the_chemical_potential_per_eV_and_atom_of_the_conductor": 1.32, "the_bulk's_density_of_states": 1.24, "work_function_eV": 5.21, "excess_energy_eV_per_atom": 0.277, "excess_energy_per_nominal_surface_J_m2": 2.8}, "RPBE": {"lengths_scaled_by": 1.0128, "ballistic_conductance_along": {"[011]": {"in_quanta_of_2e2_over_h_per_nm_of_width": 37.4, "per_area_of_the_cross_section_per_fOhm_m2": 1.67, "the_bulk's_per_fOhm_m2": 2.26, "over_the_bulk's": 0.74, "quanta_with_the_chemical_potential_shifted_by_eV": {"-0.2": 40.1, "-0.1": 37.3, "+0.1": 40.8, "+0.2": 39.8}, "conductivity_over_the_bulk's_if_all_states_had_one_lifetime": 0.578}, "[001]": {"in_quanta_of_2e2_over_h_per_nm_of_width": 39.6, "per_area_of_the_cross_section_per_fOhm_m2": 1.77, "the_bulk's_per_fOhm_m2": 2.33, "over_the_bulk's": 0.76, "quanta_with_the_chemical_potential_shifted_by_eV": {"-0.2": 42.6, "-0.1": 39.4, "+0.1": 43.2, "+0.2": 42.3}, "conductivity_over_the_bulk's_if_all_states_had_one_lifetime": 0.578}}, "density_of_states_at_the_chemical_potential_per_eV_and_atom_of_the_conductor": 1.46, "the_bulk's_density_of_states": 1.38, "work_function_eV": 4.88, "excess_energy_eV_per_atom": 0.217, "excess_energy_per_nominal_surface_J_m2": 2.11}, "PBEsol+SOC": {"lengths_scaled_by": 0.9935, "ballistic_conductance_along": {"[011]": {"in_quanta_of_2e2_over_h_per_nm_of_width": 35.4, "per_area_of_the_cross_section_per_fOhm_m2": 1.61, "the_bulk's_per_fOhm_m2": 2.28, "over_the_bulk's": 0.707, "quanta_with_the_chemical_potential_shifted_by_eV": {"-0.2": 37.7, "-0.1": 35.2, "+0.1": 37.8, "+0.2": 37.9}, "conductivity_over_the_bulk's_if_all_states_had_one_lifetime": 0.536}, "[001]": {"in_quanta_of_2e2_over_h_per_nm_of_width": 38.0, "per_area_of_the_cross_section_per_fOhm_m2": 1.73, "the_bulk's_per_fOhm_m2": 2.35, "over_the_bulk's": 0.738, "quanta_with_the_chemical_potential_shifted_by_eV": {"-0.2": 40.0, "-0.1": 37.6, "+0.1": 40.3, "+0.2": 40.5}, "conductivity_over_the_bulk's_if_all_states_had_one_lifetime": 0.536}}, "density_of_states_at_the_chemical_potential_per_eV_and_atom_of_the_conductor": 1.32, "the_bulk's_density_of_states": 1.24}}, "agreement_on_the_conductance_per_area": {"[011]": {"range_across_methods_as_percent_of_their_mean": 8, "it_is": "below the bulk's in every method"}, "[001]": {"range_across_methods_as_percent_of_their_mean": 6, "it_is": "below the bulk's in every method"}}, "inside_the_film": {"about": "In r²SCAN. The shares of the conductance along [011] weigh each state by its projections on the atoms' spheres, which favour d orbitals.", "layers": 9, "spacings_of_the_top_layers_in_the_bulk_and_here_A": [[1.902, 1.82], [1.902, 1.908], [1.902, 1.916]], "percent_of_the_conductance_by_layer_from_the_top": [["Rh", 12.3], ["Rh", 11.7], ["Rh", 10.0], ["Rh", 10.7], ["Rh", 10.6], ["Rh", 10.7], ["Rh", 10.0], ["Rh", 11.7], ["Rh", 12.3]]}, "structure_in_r²SCAN": {"repeat_A": [[2.6902, 0.0, 0.0], [0.0, 2.6902, 0.0]], "currents'_directions": {"[011]": [1.0, 0.0, 0.0], "[001]": [0.707, 0.707, 0.0]}, "atoms_A": [["Rh", 0.0, 0.0, 7.561], ["Rh", 1.345, 1.345, 9.381], ["Rh", 0.0, 0.0, 11.289], ["Rh", 1.345, 1.345, 13.206], ["Rh", 0.0, 0.0, 15.1], ["Rh", 1.345, 1.345, 16.994], ["Rh", 0.0, 0.0, 18.911], ["Rh", 1.345, 1.345, 20.819], ["Rh", 0.0, 0.0, 22.639]]}, "run_times": ["r²SCAN relaxation of a bulk crystal, in VASP, 2 runs (1 atoms): 15 to 30 s each on 16 vCPUs (AMD EPYC).", "r²SCAN bands of a bulk crystal, in VASP (1 atoms): 231 s on 16 vCPUs (Intel Xeon).", "PBEsol relaxation of a bulk crystal, in VASP, 2 runs (1 atoms): 5 to 12 s each on 16 vCPUs (AMD EPYC).", "PBEsol bands of a bulk crystal, in VASP (1 atoms): 99 s on 16 vCPUs (AMD EPYC).", "RPBE relaxation of a bulk crystal, in VASP, 2 runs (1 atoms): 14 to 16 s each on 16 vCPUs (AMD EPYC).", "RPBE bands of a bulk crystal, in VASP (1 atoms): 103 s on 16 vCPUs (AMD EPYC).", "PBEsol bands with spin–orbit coupling of a bulk crystal, in VASP (1 atoms): 323 s on 16 vCPUs (AMD EPYC).", "PBEsol relaxation of a film, in VASP, 2 runs (9 atoms): 270 to 713 s each on 16 vCPUs (AMD EPYC, Intel Xeon).", "r²SCAN relaxation of a film, in VASP (9 atoms): 811 s on 16 vCPUs (AMD EPYC).", "r²SCAN single point of a film, in VASP, 2 runs (9 atoms): 490 to 748 s each on 16 vCPUs (Intel Xeon).", "r²SCAN bands of a film, in VASP (9 atoms): 4,431 s on 16 vCPUs (Intel Xeon).", "r²SCAN single point of a bulk crystal, in VASP (1 atoms): 55 s on 16 vCPUs (AMD EPYC).", "PBEsol bands of a film, in VASP (9 atoms): 1,856 s on 16 vCPUs (Intel Xeon).", "PBEsol single point of a bulk crystal, in VASP (1 atoms): 31 s on 16 vCPUs (AMD EPYC).", "RPBE bands of a film, in VASP (9 atoms): 2,090 s on 16 vCPUs (Intel Xeon).", "RPBE single point of a bulk crystal, in VASP (1 atoms): 21 s on 16 vCPUs (AMD EPYC).", "PBEsol bands with spin–orbit coupling of a film, in VASP (9 atoms): 11,180 s on 16 vCPUs (AMD EPYC)."]}